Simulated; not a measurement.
{"formula": "CuMn3Cr2(PO4)6", "space_group": "P1", "property": "relaxed structure and formation energy", "method": {"name": "r²SCAN+U (U = 3 eV on Cu, 1.7 eV on Mn and 1 eV on Cr)", "program": "dft", "known_error": "On oxides, oxysalts and halides of mono- and divalent Cu in our tests, each left out of the fit of its elements' energies, it missed measured formation enthalpies by 0.02 eV per atom on average. Its competing phases and elements may have used any of our builds. Put on one zero, their energies agreed within 0.13 meV per atom in nine of ten, but about one magnetic run in fifty ended in another state."}, "notes": ["A learned potential took the relaxation's first steps, and DFT finished it. No distortion of lower symmetry was looked for, except any that an order of spins or orbitals brings, so the crystal may be unstable against one.", "The hull is built from a list of measured and predicted phases of these elements, in the same method. Most of those were relaxed by a learned potential and then loosely by DFT, which in a few left the potential's cell as it was.", "The energies of the metals with a U, and of O₂, F₂ and Cl₂, each have a shift that is fitted to measured formation enthalpies.", "A label such as Mn1 counts that element's sites, in the structure's order.", "The formation energy is relative to Cu's fitted energy, Mn's fitted energy, Cr's fitted energy, black P (measured enthalpies usually start from red P or else from white P, which lies higher) and O₂'s fitted energy.", "Our list of phases has no other structure of this formula, so none was compared.", "Its gap is called direct or indirect in the zone of the magnetic cell, which is twice as large as the crystal's primitive cell and folds its bands.", "In our tests on ten oxides and oxychlorides of divalent Cu, the gap in r²SCAN with a U missed measured ones by 0.4 eV on average, and was from 1.0 too narrow to 0.4 too wide.", "r²SCAN+U can choose the wrong magnetic order, or give one to a crystal that really has none.", "Where Cu is beyond divalent, the gap and the moments can be false: r²SCAN with a U gave both to LaCuO₃, whose films are paramagnetic metals (Wang et al., arXiv:2504.07369, 2025).", "With a U, an order of the d orbitals can distort a crystal far more than it really does."], "caution": "Some of these results are doubtful; see the notes after them.", "values": {"formation_energy_eV_per_atom": -2.191, "energy_above_hull_meV_per_atom": 98, "band_gap_eV": 0.86, "gap_is_direct": false, "least_direct_gap_eV": 0.91, "density_g_per_cm3": 3.6, "volume_Å3_per_atom": 11.54, "magnetic_order": "antiferromagnetic", "kind_of_order_is_decided_in_this_method": true, "net_moment_μB_per_formula_unit": 0.0, "dimensions_of_bonding": 3, "is_polar": true, "nearest_neighbours_Å": {"P–O": 1.48, "Mn–O": 1.82, "Cu–O": 1.9, "Cr–O": 1.98}, "neighbours": {"Cu": "6 O at 1.90 to 2.31 Å [CuO₆ octahedron, uneven bonds, angles 71 to 112°]", "Mn1 and Mn3": "6 O at 1.84 to 2.22 Å [MnO₆ octahedron, uneven bonds, angles 74 to 105°]", "Mn2": "6 O at 1.82 to 1.96 Å [MnO₆ octahedron, angles 76 to 100°]", "Cr1": "6 O at 2.00 to 2.09 Å", "Cr2": "6 O at 1.98 to 2.07 Å [CrO₆ octahedron, angles 74 to 103°]", "P1, P2, P3, P4, P5 and P6": "4 O at 1.48 to 1.60 Å", "O1, O5 and O20": "1 P at 1.48 to 1.49 Å and 1 Cu at 1.90 to 2.03 Å (P–O–Cu 139 to 148°)", "O2, O6, O10, O11, O14, O19 and O23": "1 P at 1.57 to 1.60 Å, 1 Mn at 1.94 to 2.06 Å and 1 Cr at 2.01 to 2.09 Å", "O3 and O22": "1 P at 1.53 to 1.54 Å, 1 Cr at 1.98 to 1.99 Å and 1 Cu at 2.18 to 2.31 Å", "O4, O8, O9, O12, O13, O16, O17, O21 and O24": "1 P at 1.49 to 1.54 Å and 1 Mn at 1.82 to 2.02 Å (P–O–Mn 146 to 157°)", "O7 and O15": "1 P at 1.54 to 1.56 Å, 1 Cr at 2.00 Å and 1 Mn at 2.18 to 2.22 Å", "O18": "1 P at 1.55 Å, 1 Cu at 2.02 Å and 1 Cr at 2.03 Å"}, "shortest_distances_of_other_pairs_Å": {"Mn–Cr": 2.84, "Cu–Cr": 2.89}, "lowest_mixture_of_other_formulas": [{"formula": "CuCr2(P2O7)2", "space_group": "P2_1/c", "share_of_atoms": 0.583, "formation_energy_eV_per_atom": -2.325, "structure_is_by_analogy": true}, {"formula": "MnPO4", "space_group": "P2_1/c", "share_of_atoms": 0.333, "formation_energy_eV_per_atom": -2.34, "structure_is_by_analogy": true}, {"formula": "MnO2", "space_group": "P4_2/mnm", "share_of_atoms": 0.083, "formation_energy_eV_per_atom": -1.836, "structure_is_from": "the Materials Project"}], "energy_above_that_mixture_meV_per_atom": 98}, "structure": {"cell": {"a": 8.171, "b": 8.242, "c": 8.326, "alpha": 61.84, "beta": 62.66, "gamma": 61.97}, "sites": [["Cu", "1a", 0, 0, 0], ["Mn", "1a", 0.2108, 0.2034, 0.2148], ["Mn", "1a", 0.5049, 0.4914, 0.495], ["Mn", "1a", 0.7204, 0.6969, 0.714], ["Cr", "1a", 0.3622, 0.3443, 0.3552], ["Cr", "1a", 0.8605, 0.8468, 0.8569], ["P", "1a", 0.1133, 0.394, 0.7983], ["P", "1a", 0.3195, 0.8851, 0.608], ["P", "1a", 0.4037, 0.8075, 0.1084], ["P", "1a", 0.6115, 0.3015, 0.9014], ["P", "1a", 0.8071, 0.0919, 0.408], ["P", "1a", 0.9062, 0.5955, 0.3028], ["O", "1a", 0.0521, 0.2425, 0.8127], ["O", "1a", 0.1118, 0.4286, 0.2924], ["O", "1a", 0.1134, 0.8946, 0.7435], ["O", "1a", 0.1873, 0.3522, 0.9519], ["O", "1a", 0.2459, 0.8396, 0.0424], ["O", "1a", 0.271, 0.425, 0.5913], ["O", "1a", 0.3175, 0.0898, 0.4569], ["O", "1a", 0.3577, 0.9625, 0.1858], ["O", "1a", 0.3812, 0.7331, 0.5162], ["O", "1a", 0.4244, 0.5961, 0.2668], ["O", "1a", 0.4537, 0.2866, 0.1026], ["O", "1a", 0.4676, 0.8278, 0.7019], ["O", "1a", 0.5405, 0.3546, 0.7361], ["O", "1a", 0.6003, 0.2604, 0.4281], ["O", "1a", 0.61, 0.7907, 0.9648], ["O", "1a", 0.6863, 0.4528, 0.8709], ["O", "1a", 0.7472, 0.5164, 0.3506], ["O", "1a", 0.7662, 0.0964, 0.9134], ["O", "1a", 0.7848, 0.9405, 0.6152], ["O", "1a", 0.8229, 0.0307, 0.2589], ["O", "1a", 0.8755, 0.6638, 0.4542], ["O", "1a", 0.9224, 0.7415, 0.099], ["O", "1a", 0.9522, 0.601, 0.7867], ["O", "1a", 0.9678, 0.1582, 0.371]], "relaxed_in": "r²SCAN+U (U = 3 eV on Cu, 1.7 eV on Mn and 1 eV on Cr)", "before_relaxation": {"source": "a calculated one from the Alexandria database", "space_group": "R3", "cell": {"a": 8.628, "c": 20.312}, "sites": [["Cu", "3a", 0, 0, 0], ["Mn", "3a", 0, 0, 0.2087], ["Mn", "3a", 0, 0, 0.4984], ["Mn", "3a", 0, 0, 0.7098], ["Cr", "3a", 0, 0, 0.3536], ["Cr", "3a", 0, 0, 0.8554], ["P", "9b", 0.0007, 0.7027, 0.6039], ["P", "9b", 0.0354, 0.3683, 0.7699], ["O", "9b", 0.0058, 0.1743, 0.7822], ["O", "9b", 0.0059, 0.2051, 0.1658], ["O", "9b", 0.0063, 0.8007, 0.6668], ["O", "9b", 0.0093, 0.8332, 0.2817], ["O", "9b", 0.1293, 0.4562, 0.7064], ["O", "9b", 0.141, 0.6797, 0.2083], ["O", "9b", 0.1662, 0.6783, 0.5914], ["O", "9b", 0.1685, 0.4926, 0.0935]]}}, "notes_on_the_results": {"notes": ["The crystal's relaxation began in space group R3 with 36 atoms in the primitive cell, and didn't keep that symmetry.", "Through its 6 O, Cu shares a face with 1 Cr, and corners with 6 P. Through its 6 O, each Mn shares a face with 1 Cr, and corners with 6 P. Through its 6 O, Cr1 shares faces with 2 Mn, and corners with 6 P. Through its 6 O, Cr2 shares faces with 1 Cu and 1 Mn, and corners with 6 P. Through its 4 O, each P shares corners with 1 Cu, 3 Mn and 2 Cr.", "Occupations of the d shells' natural orbitals, out of 1 for each spin, with U = 1 eV on Cr and 3 eV on Cu and 1.7 eV on Mn: Cu, majority 1.00 × 2, 0.99 × 3 and minority 1.00 × 2, 0.99 × 2, 0.22; Mn1, majority 0.99 × 3, 0.98, 0.40 and minority 0.22, 0.15, 0.09, 0.07, 0.06; Mn2, majority 0.99 × 3, 0.46, 0.45 and minority 0.30, 0.29, 0.16, 0.15, 0.12; Mn3, majority 0.99 × 3, 0.98, 0.40 and minority 0.23, 0.15, 0.09, 0.07, 0.06. Other sites are left out.", "The electrons with a U may settle in several states, and this is the lowest that a search found in this cell. The orbitals with a U have less symmetry than the starting structure, and the atoms were free to follow."]}, "run_times": {"relaxation_and_ground_state": ["The learned potential PET-OMat, first guess at the structure, which DFT may not use (36 atoms): 10 s on 4 vCPUs (AMD EPYC).", "r²SCAN+U single point (36 atoms, 3×3×3 k-mesh, spin-polarised): 52 s on 16 vCPUs (AMD EPYC).", "r²SCAN+U search for the lowest filling of the orbitals, 2 runs (36 atoms, spin-polarised, light settings): 3.8 min (8 k-points) and 22 min (9 k-points) on 4 vCPUs (AMD EPYC).", "r²SCAN+U search for the lowest filling of the orbitals (72 atoms, 4 k-points, spin-polarised, light settings): 57 s on 16 vCPUs (AMD EPYC).", "r²SCAN+U single point, 104 runs (spin-polarised): from 21 s (36 atoms, 3×3×3 k-mesh) to 6.2 min (72 atoms, 72 k-points) on 16 vCPUs, summing to 90 min.", "r²SCAN+U relaxation, 5 runs (spin-polarised): from 91 s (36 atoms, 48 k-points, 7 steps) to 3.9 min (36 atoms, 98 k-points, 11 steps) on 16 vCPUs (AMD EPYC), summing to 14 min.", "r²SCAN+U single point with band energies, 2 runs (72 atoms, 72 k-points, spin-polarised): 6.0 min (bands at 52 k-points) and 8.5 min (bands at 126 k-points) on 16 vCPUs (AMD EPYC).", "Together these used 34 vCPU-hours."]}}